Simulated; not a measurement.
{"formula": "Zn2GeSiAs4", "space_group": "I-4", "property": "phonon spectrum", "method": {"name": "harmonic phonons by finite displacements in r²SCAN", "program": "The DFT code for the forces and phonopy 4.13 for the interpolation, with our own scripts for the force constants and sums", "known_error": "In our tests of r²SCAN on insulators without moments, the highest optical frequency at Γ, without any longitudinal shift, was typically 1.3% from the measured one (91 crystals) and the entropy at 298 K 1.2% (62), with nine in ten within about 6 and 4%, but one soft polar mode was 30% too low."}, "notes": ["The force constants are from frozen waves at 4 distinct wavevectors, on a superlattice that is at least 11 Å across.", "The LO–TO splitting is from Born charges and ε∞ found by perturbation theory with r²SCAN.", "The optical frequencies at Γ are without the shift of the longitudinal modes.", "The sums over the modes are given whether or not the crystal survives to each temperature, and leave out anharmonicity and thermal expansion.", "An instability between the calculated wavevectors could be missed, as could a weak one to a uniform strain.", "The Debye temperature is that of a Debye spectrum with the same mean frequency, and can lie far from the usual one, which rests on the sound waves.", "The dispersion's lines are in the reciprocal axes of the conventional cell, and run from Γ up to the wave that doubles the primitive cell. A point with * is interpolated, which is least sure for the lowest branches, and can make a real mode imaginary. At ζ = 0 the longitudinal modes have their shift for that direction.", "Wavevectors q are in the reciprocal axes of the conventional cell."], "values": {"has_imaginary_modes": false, "highest_frequency_cm-1": 399, "optical_frequencies_at_gamma_cm-1": [78, 78, 102, 112, 121, 121, 195, 196, 196, 200, 220, 231, 231, 233, 242, 265, 265, 267, 382, 384, 384], "highest_longitudinal_frequency_at_gamma_cm-1": 391, "frequencies_at_zone_boundary_cm-1": {"q = (1/2, 1/2, 0)": [62, 62, 66, 68, 74, 81, 109, 112, 163, 166, 203, 204, 218, 219, 224, 227, 237, 239, 267, 269, 269, 385, 386, 399], "q = (0, 0, 1)": [68, 68, 72, 72, 81, 89, 93, 93, 133, 148, 209, 209, 221, 224, 229, 229, 233, 237, 269, 269, 274, 389, 396, 396], "q = (1/2, 0, 1/2)": [71, 73, 83, 88, 90, 104, 117, 120, 139, 145, 176, 188, 209, 217, 229, 234, 238, 240, 259, 272, 273, 370, 390, 393]}, "dispersion_cm-1": {"(ζ, 0, 0)": {"ζ = 0": [0, 0, 0, 78, 78, 102, 112, 121, 122, 195, 196, 199, 200, 220, 231, 233, 234, 242, 265, 267, 270, 382, 384, 391], "ζ = 1/4*": [42, 47, 67, 82, 84, 98, 107, 120, 124, 178, 185, 205, 208, 216, 225, 233, 236, 242, 262, 269, 271, 375, 386, 392], "ζ = 1/2*": [69, 76, 79, 83, 98, 107, 114, 116, 132, 159, 169, 196, 198, 222, 229, 234, 239, 241, 259, 272, 272, 370, 390, 393], "ζ = 3/4*": [72, 76, 78, 83, 86, 96, 97, 101, 139, 153, 183, 203, 204, 227, 231, 235, 236, 240, 266, 271, 272, 380, 394, 395], "ζ = 1": [68, 68, 72, 72, 81, 89, 93, 93, 133, 148, 209, 209, 221, 224, 229, 229, 233, 237, 269, 269, 274, 389, 396, 396]}, "(ζ, ζ, 0)": {"ζ = 0": [0, 0, 0, 78, 78, 102, 112, 121, 122, 195, 196, 199, 200, 220, 231, 233, 234, 242, 265, 267, 270, 382, 384, 391], "ζ = 1/8*": [28, 33, 51, 78, 84, 99, 107, 119, 125, 185, 190, 205, 209, 215, 227, 233, 234, 243, 265, 265, 272, 379, 386, 391], "ζ = 1/4*": [51, 63, 74, 80, 90, 98, 103, 109, 124, 180, 191, 200, 212, 217, 221, 232, 236, 242, 265, 266, 273, 376, 389, 391], "ζ = 3/8*": [66, 67, 70, 74, 82, 86, 97, 118, 138, 184, 194, 199, 214, 219, 227, 232, 235, 239, 266, 268, 271, 380, 387, 396], "ζ = 1/2": [62, 62, 66, 68, 74, 81, 109, 112, 163, 166, 203, 204, 218, 219, 224, 227, 237, 239, 267, 269, 269, 385, 386, 399]}, "(0, 0, ζ)": {"ζ = 0": [0, 0, 0, 78, 78, 102, 112, 121, 121, 195, 196, 196, 200, 220, 231, 231, 233, 249, 265, 265, 270, 384, 384, 388], "ζ = 1/4*": [19, 19, 36, 79, 79, 99, 109, 117, 117, 198, 199, 199, 203, 211, 231, 231, 237, 248, 265, 265, 271, 386, 386, 388], "ζ = 1/2*": [38, 38, 70, 78, 78, 92, 104, 108, 108, 192, 204, 204, 206, 210, 230, 230, 238, 246, 267, 267, 272, 389, 390, 390], "ζ = 3/4*": [57, 57, 76, 76, 84, 89, 98, 98, 112, 169, 208, 208, 215, 219, 229, 229, 236, 241, 268, 268, 274, 389, 394, 394], "ζ = 1": [68, 68, 72, 72, 81, 89, 93, 93, 133, 148, 209, 209, 221, 224, 229, 229, 233, 237, 269, 269, 274, 389, 396, 396]}}, "density_of_states": {"bin_width_cm-1": 20, "percent_of_modes": [0, 1, 2, 11, 11, 9, 2, 2, 4, 7, 7, 15, 4, 12, 0, 0, 0, 0, 3, 9]}, "mean_frequency_cm-1": 196, "mean_frequency_by_element_cm-1": {"Zn": 152, "Ge": 193, "Si": 339, "As": 183}, "debye_temperature_of_the_mean_frequency_K": 376, "widest_gap_cm-1": 96, "branch_groups": [{"branches": 18, "range_cm-1": [0, 249], "kinetic_energy_percent": {"As": 56, "Zn": 33}}, {"branches": 3, "range_cm-1": [259, 274], "kinetic_energy_percent": {"Ge": 49, "As": 48}}, {"branches": 3, "range_cm-1": [370, 399], "kinetic_energy_percent": {"Si": 82, "As": 18}}], "zero_point_energy_meV_per_atom": 36.4, "vibrational_free_energy_meV_per_atom": {"50 K": 36, "100 K": 32, "200 K": 15, "298 K": -12, "600 K": -139, "1000 K": -365}, "vibrational_entropy_J_per_K_mol_atoms": {"50 K": 3.3, "100 K": 10.3, "200 K": 22.5, "298 K": 31.2, "600 K": 47.8, "1000 K": 60.4}, "isochoric_heat_capacity_J_per_K_mol_atoms": {"50 K": 6.5, "100 K": 14.0, "200 K": 20.7, "298 K": 22.8, "600 K": 24.4, "1000 K": 24.7}, "isochoric_specific_heat_at_298_K_J_per_g_K": 0.344, "mean_on_site_force_constant_N_per_m": {"Zn": 108, "Ge": 190, "Si": 208, "As": 177}, "rms_displacement_along_one_axis_at_298_K_Å": {"Zn": 0.103, "Ge": 0.085, "Si": 0.084, "As": 0.086}, "rms_displacement_along_one_axis_at_0_K_Å": {"Zn": 0.047, "Ge": 0.04, "Si": 0.048, "As": 0.04}, "rms_displacement_by_axis_at_298_K_Å": {"Zn": {"c": 0.105, "perpendicular to c": 0.103}, "Ge": {"c": 0.083, "perpendicular to c": 0.086}, "Si": {"c": 0.083, "perpendicular to c": 0.085}, "As": {"c": 0.086, "perpendicular to c": 0.085}}}, "structure": {"cell": {"a": 5.64, "c": 11.061}, "sites": [["Zn", "2a", 0, 0, 0], ["Zn", "2c", 0, 0.5, 0.25], ["Ge", "2b", 0, 0, 0.5], ["Si", "2d", 0, 0.5, 0.75], ["As", "8g", 0.243, 0.2559, 0.6276]], "relaxed_in": "r²SCAN", "starting_structure": "a calculated one from the Open Quantum Materials Database"}, "ground_state": {"method": "r²SCAN", "program": "dft", "energy_above_hull_meV_per_atom": 0, "magnetic_order": "none"}, "notes_on_the_results": {"notes": ["The zone's boundary is listed only where a wave doubles the cell. The softest mode there has 48% of its kinetic energy on As, 35% on Zn and 17% on Ge, and moves the atoms mostly perpendicular to c. Zn moves furthest.", "The remaining notes are on the crystal's structure and ground state.", "At its size, the gap in r²SCAN is typically 20 to 40% too narrow, by our tests, and can be under half the real one."]}, "run_times": {"this_property": ["r²SCAN single point, 15 runs (8 atoms, 128 k-points): 13 to 22 s each on 4 vCPUs (AMD EPYC), summing to 5.0 min.", "r²SCAN single point, 44 runs (16 atoms, 64 k-points): 10 to 22 s each on 16 vCPUs (AMD EPYC), summing to 12 min.", "r²SCAN DFPT permittivity and Born charges with their ground state (8 atoms, 128 k-points, 432-point k-mesh for the density and further k-points of its own for the field's response): 77 s on 16 vCPUs (AMD EPYC).", "phonopy, phonon spectrum and thermal properties from given force constants (8 atoms): 2 s on 4 vCPUs (AMD EPYC).", "phonopy, phonon density of states from given force constants (8 atoms): 2 s on 4 vCPUs (AMD EPYC).", "phonopy, phonon dispersion from given force constants (8 atoms): 2 s on 4 vCPUs (AMD EPYC).", "Together these used 3.8 vCPU-hours."]}}